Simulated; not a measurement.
{"formula": "La3Mg2Pd6", "space_group": "Im-3m", "property": "magnetic ground state among collinear orders", "method": {"name": "r²SCAN", "program": "dft", "known_error": "On metals with no moment on V to Ni or in an f shell in our tests, it told rightly whether a magnet has a net moment or is an antiferromagnet in 4 of 7, gave moments to 7 of 18 that have no magnetic order, and made weak magnets' moments several times too large. Its competing phases and elements may have used any of our builds. Put on one zero, their energies agreed within 0.13 meV per atom in nine of ten, but about one magnetic run in fifty ended in another state."}, "notes": ["The moments are spins alone, and a site's is that within a sphere whose radius is about 0.4 of its atom's shortest bond.", "The polarisation is averaged over about 0.1 eV."], "caution": "Some of these results are doubtful; see the notes after them.", "structure": {"cell": {"a": 9.81}, "sites": [["La", "12e", 0.3027, 0, 0], ["Mg", "8c", 0.25, 0.25, 0.25], ["Pd", "24h", 0, 0.3365, 0.3365]], "relaxed_in": "r²SCAN", "starting_structure": "a calculated one from the Alexandria database"}, "values": {"magnetic_order": "ferromagnetic", "kind_of_order_is_decided_in_this_method": true, "net_moment_μB_per_formula_unit": 1.16, "magnetisation_T": 0.057, "site_moments_μB": {"La": 0.09}, "spin_polarisation_at_fermi_level_percent": 4, "list_of_orders": [{"order": "parallel spins", "energy_meV_per_magnetic_atom": 0}, {"order": "no moments", "energy_meV_per_magnetic_atom": 7.7}]}, "ground_state": {"method": "r²SCAN", "program": "dft", "energy_above_hull_meV_per_atom": 50}, "notes_on_the_results": {"notes": ["By their coarse meshes of k-points, the list's energies can be several meV off.", "DFT often gives a metal weak moments that the real one lacks, so this one's may not be real.", "This is the lowest state found from seven collinear starts. The list's distances and energies, per La, are from rougher runs with fewer k-points, on the structure relaxed from parallel spins. With the two compared states relaxed and with the full k-points, the best other state lies 8.7 meV per La higher. Most of the moment lies outside the spheres of the atoms that count as magnetic, so these energies aren't couplings between those atoms' spins."]}}